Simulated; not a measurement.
{"formula": "Mn3Ni5", "space_group": "Cmmm", "property": "optical response and colour of a metal", "method": {"name": "r²SCAN", "program": "dft", "known_error": "In our tests on 21 metals, its reflectance near 633 nm missed the measured one by 4 percentage points in the median, but by 19 to 28 in copper, TiN and AuAl₂, and in an earlier test by 38 in VN."}, "notes": ["The spectrum is that of independent particles, without local fields or spin–orbit coupling. The free electrons' damping isn't calculated, but taken as 0.1 eV. The transitions between bands are smeared by 0.1 eV, and their lifetimes, which would smooth peaks and dips, are left out.", "A reflectance is a flat surface's at normal incidence, and the colour is that of its mirror reflection in daylight. They and ε are means over polarisations. The film is free-standing and has that mean ε, and the sunlight is AM1.5G. The sphere is far smaller than the wavelength, and a value for a range is a mean over photon energy. The dip is the lowest clear local minimum from 390 to 750 nm, and its place is only rough.", "These are the figures of the magnetic order that is given, and can change much with that order. The plasma energy and colour can be far off if the moments are false.", "The lowest plasmon is taken as the first energy at which ε₁ rises through zero with an ε₂ under 2, or under 5 if that zero is sharp. The strongest peak of energy loss can lie far higher. Over 8 eV ε₁ often grazes zero, so the plasmon can be many eV wide, and another zero could have counted. Its energy hasn't been tested against measurement.", "The remaining notes are on the crystal's structure and ground state.", "r²SCAN can give a metal moments that are too large, or that the real one lacks, and can choose the wrong order.", "r²SCAN's large moments on Mn made several metals' volumes over 5% too large in our tests."], "values": {"unscreened_plasma_energy_of_free_electrons_eV": 3.76, "least_unscreened_plasma_energy_over_polarisations_eV": 3.46, "polarisation_of_plasmon_and_onset": "along c", "lowest_plasmon_eV": 11.43, "interband_onset_eV": null, "reflectance_percent": {"450 nm": 63, "550 nm": 66, "633 nm": 65, "650 nm": 64}, "permittivity_at_633_nm": {"ε1": 3.1, "ε2": 46}, "dip_in_reflectance": {"wavelength_nm": 480, "reflectance_percent": 63}, "interband_ε2": {"0.5 eV": 36, "0.75 eV": 46, "1 eV": 34, "1.25 eV": 38, "1.5 eV": 34, "2 eV": 45, "3 eV": 19, "5 eV": 6.2}, "colour_CIELAB": {"L*": 85, "a*": 0, "b*": 2, "C*": 2}, "sunlight_absorbed_by_an_opaque_piece_percent": 37, "daylight_through_a_10_nm_film_percent": 11, "width_of_hyperbolic_range_eV": 0.0, "absorption_of_a_small_sphere_in_water_um2_per_um3": {"400 to 700 nm": 9.3, "700 to 1350 nm": 3.3}, "mean_interband_ε2_from_800_to_2500_nm": 39}, "structure": {"cell": {"a": 7.121, "b": 7.219, "c": 3.577}, "sites": [["Mn", "2a", 0, 0, 0], ["Mn", "4j", 0, 0.2573, 0.5], ["Ni", "2b", 0.5, 0, 0], ["Ni", "4e", 0.25, 0.25, 0], ["Ni", "4h", 0.2513, 0, 0.5]], "relaxed_in": "r²SCAN", "starting_structure": "a calculated one from the Alexandria database"}, "ground_state": {"method": "r²SCAN", "program": "dft", "energy_above_hull_meV_per_atom": 29, "magnetic_order": "ferrimagnetic"}, "notes_on_the_results": {"notes": ["The free electrons' plasma energy is 3.76 eV (3.5 along a, 3.9 along b and 3.9 along c). The plasmon is given for light polarised along c, where the crystal conducts best. That polarisation's ε₁ first rises through zero at 0.50 eV, but with an ε₂ of 52 that is too damped to count as a plasmon. The lowest zero that is sharp, or has little loss, is the plasmon at 11.43 eV.", "Up to 8 eV, the mean ε₂ of the transitions between bands has local peaks of 47 at 0.7 eV and 46 at 2.0 eV. For light polarised along c, the ε₂ of the transitions between bands is already over 1 at 0.3 eV, the lowest energy that is looked at, so no onset is given. A clear window, in which it stays under 1 just above the plasmon, is looked for only where the plasmon lies under 5 eV.", "At 633 nm, depending on the polarisation, it reflects 64% along a, 65% along b and 67% along c, a contrast of 3 points.", "The absorption of a small sphere of it in water has no strong, clear peak between 0.5 and 5 eV, but rises to 86 μm² per μm³ by 5 eV. The sphere's plasmon needs ε₁ near −3.5 and a small ε₂.", "From 0.76 eV to 0.96 eV, ε₁ is negative for one polarisation and positive for another, and that is the widest of several such stretches. But to count as hyperbolic it has to be larger in size than ε₂ in both, and no such range is 0.05 eV wide. Within that stretch it comes nearest at 0.84 eV, where ε is 23 + 39i along a, 4.5 + 43i along b and −2.7 + 48i along c."]}, "run_times": {"this_property": ["r²SCAN single point with independent-particle optics (8 atoms, 1,008 k-points, 71 empty bands, spin-polarised): 50 min on 16 vCPUs (AMD EPYC)."]}}